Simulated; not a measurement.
{"molecule": "GeCl2(OiPr)", "what": "The cross section and rate for the ionisation of dichloro(isopropoxo)germanium by electrons, with its polarisability, in the gas", "formula": "C3H7Cl2GeO", "ligands": {"OiPr": "isopropoxo"}, "about": "Each species is calculated as one molecule in vacuum, in its lowest form found. Molecules are chosen to fill series, and some have never been made.", "series": ["The ions of MCl2(OiPr), in the gas", "The ions of GeCl2X, in the gas"], "method": {"structure": "The lowest form found of the neutral, a doublet, from starts that the learned potential OrbMol-v2 proposed. It was relaxed in ωB97X-D3(BJ), in PySCF.", "cross_section": "The binary-encounter-Bethe (BEB) model of Kim and Rudd (Phys. Rev. A 50, 3954), a formula with no fitted constant, on the binding and kinetic energies of Hartree–Fock orbitals from PySCF 2.15.1. Those are in def2-TZVP. The level with the largest share (94%) of the orbital that ωB97X-D3(BJ)'s ion lacks is moved to ωB97M-V's vertical ionisation energy, as is any that lies above that, and the others keep Hartree–Fock's energies, which are often too deep. The rates depend strongly on those levels, so they're rougher than the peak. It's the total over all the ions that a collision gives, but leaves out excitation followed by autoionisation. Orbitals of like energies are listed together. Atoms beyond Ne have that basis uncontracted, and SBKJC core potentials, after Huo and Kim (Chem. Phys. Lett. 319, 576). Ionisation from those cores is left out.", "on_G₀W₀'s_levels": "The same sum, on ωB97X-D3(BJ)'s orbitals in that basis, with their binding energies from PySCF's G₀W₀ (density-fitted, by analytic continuation), and with no level moved. Each estimates a band of the photoelectron spectrum, without spin–orbit coupling, though beyond about 20 eV a real band often breaks up into satellites. Levels that DFT puts deeper than 40 eV only keep DFT's energies, and are marked so. A level's make-up is Löwdin's, in the free atoms' orbitals. Each spin has levels of its own, which only roughly stand for the ion's multiplets.", "dipole_and_polarisability": "ωB97M-V without its VV10 term, in PySCF, with all electrons in x2c-TZVPPall and diffuse functions. The polarisability is the electronic part alone, from the dipole in small static fields."}, "checks_against_measurements": ["On 13 measured peak cross sections of main-group molecules (etchants, CO2 and halides of Si, Ga, Ge and Sn), BEB on Hartree–Fock's levels is off by a mean of 1.54 Å² (20.6%), and it misses the limits that were set beforehand (20% in values, 50% in their differences, and 85% of those with the right sign). Its mean signed error is -9.8%, and its largest is 3.71 Å². Its differences between related molecules are 38% off, and 10 of the 11 that are clearly not zero have the right sign. On those 13, BEB on G₀W₀'s levels is off by 22.7%, and misses the limits too. On 7 more (alcohols, oxides of nitrogen and C2H2), which are too few to judge, the two are off by 12.5% and 20.6%, or 16.1% and 19.5% with a rough value for SiMe4.", "The rates, and the cross sections away from the peak, aren't checked.", "On 240 measured photoelectron bands up to 20 eV, of 50 small closed-shell molecules with no metal (matched in order), G₀W₀ is off by a mean of 0.24 eV (1.6%) and at most 1.0 eV, which passes the limit of 3% that was set beforehand. On 58 measured first bands of closed shells, many with heavy atoms, G₀W₀ is off by a mean of 0.15 eV (1.3%) and at most 0.5 eV, which passes the limit of 3% that was set beforehand. Radicals' aren't checked.", "On 16 measured polarisabilities (of hydrides, halides, three metallocenes and OsO4), ωB97M-V is off by a mean of 0.31 Å³ (3.6%), which passes the limit of 6% that was set beforehand, as do its trends. It had no case like this one, so this counts as unchecked."], "vertical_ionisation_energy_eV": {"ωB97M-V": 8.98, "PBE0-D3(BJ)": 8.89, "r²SCAN-D4": 8.8, "B2GP-PLYP-D3(BJ)": 8.85, "CCSD(T)": 8.89}, "Hartree–Fock_orbitals_[binding_eV,kinetic_eV,electrons]": [[10.2, 26.8, 1, "moved to the ionisation energy"], [12.4, 42.0, 2], [12.5, 30.2, 1], [12.5, 35.3, 1], [12.6, 26.7, 2], [13.0, 25.8, 1], [13.0, 29.6, 2], [13.0, 32.0, 1], [13.4, 24.6, 1], [13.8, 23.7, 1], [13.9, 26.8, 1], [14.3, 34.2, 2], [14.6, 30.8, 3], [15.1, 30.2, 3], [15.1, 33.2, 1], [16.3, 28.2, 1], [17.0, 33.7, 3], [17.4, 29.1, 1], [17.8, 30.4, 1], [19.4, 30.4, 1], [20.0, 28.5, 1], [22.2, 38.2, 2], [25.8, 35.1, 2], [28.6, 39.5, 2], [29.5, 14.9, 2], [30.1, 14.1, 2], [36.8, 67.4, 2], [306.2, 436.0, 6], [559.8, 794.5, 2]], "BEB_cross_section_Å²": {"10 eV": 0.0979, "12 eV": 0.291, "15 eV": 1.61, "20 eV": 5.57, "30 eV": 11.5, "50 eV": 16.6, "70 eV": 17.7, "100 eV": 17.3, "200 eV": 13.7, "500 eV": 8.04, "1000 eV": 4.86}, "its_peak": {"eV": 76, "Å²": 17.7}, "BEB_rate_coefficient_for_Maxwellian_electrons_m³_per_s": {"kT = 2 eV": {"value": 2.8e-16, "with_the_methods'_highest_and_lowest_ionisation_energies": [2.8e-16, 2.9e-16]}, "kT = 3 eV": {"value": 2.6e-15, "with_the_methods'_highest_and_lowest_ionisation_energies": [2.6e-15, 2.6e-15]}, "kT = 5 eV": {"value": 1.9e-14, "with_the_methods'_highest_and_lowest_ionisation_energies": [1.9e-14, 2e-14]}, "kT = 10 eV": {"value": 1.1e-13, "with_the_methods'_highest_and_lowest_ionisation_energies": [1.1e-13, 1.1e-13]}}, "on_G₀W₀'s_levels": {"G₀W₀_levels_[binding_eV,kinetic_eV,electrons,make-up]": [[9.2, 30.0, 1, "31% Cl 3p, 24% Ge 4p"], [11.0, 49.5, 1, "53% O 2p"], [11.2, 48.3, 1, "49% O 2p"], [11.5, 46.1, 1, "41% O 2p, 24% C 2p"], [11.8, 24.5, 3, "97% Cl 3p"], [11.9, 38.2, 1, "50% Cl 3p, 24% O 2p"], [12.0, 29.7, 1, "72% Cl 3p"], [12.2, 26.7, 2, "76% Cl 3p"], [12.6, 23.9, 1, "73% Cl 3p"], [12.9, 24.5, 1, "59% Cl 3p"], [13.2, 28.9, 1, "49% Cl 3p, 20% C 2p"], [13.3, 34.5, 2, "46% C 2p, 29% H 1s"], [13.5, 31.8, 1, "39% Cl 3p, 23% C 2p"], [13.8, 31.7, 2, "37% C 2p, 28% H 1s"], [14.2, 27.7, 1, "42% Cl 3p, 21% C 2p"], [14.2, 29.5, 3, "49% C 2p, 29% H 1s"], [15.2, 30.6, 1, "45% C 2p"], [15.4, 33.7, 1, "43% C 2p, 22% O 2p"], [15.8, 32.8, 2, "48% C 2p"], [16.2, 28.2, 2, "44% C 2p"], [18.0, 28.9, 2, "26% C 2p"], [19.9, 38.5, 2, "24% C 2s, 22% H 1s"], [22.9, 35.9, 2, "47% C 2s, 32% H 1s"], [24.9, 15.0, 2, "87% Cl 3s"], [24.9, 41.0, 2, "52% C 2s, 21% H 1s"], [25.5, 14.2, 2, "78% Cl 3s"], [31.1, 66.9, 2, "62% O 2s"], [280.3, 435.5, 6, "99% C 1s", "DFT's"], [523.5, 793.8, 2, "100% O 1s", "DFT's"]], "BEB_cross_section_Å²": {"10 eV": 0.0632, "12 eV": 0.362, "15 eV": 2.51, "20 eV": 7.18, "30 eV": 13.8, "50 eV": 19.2, "70 eV": 20.2, "100 eV": 19.5, "200 eV": 15.3, "500 eV": 8.88, "1000 eV": 5.35}, "its_peak": {"eV": 72, "Å²": 20.2}, "BEB_rate_coefficient_for_Maxwellian_electrons_m³_per_s": {"kT = 2 eV": 3.7e-16, "kT = 3 eV": 3.5e-15, "kT = 5 eV": 2.5e-14, "kT = 10 eV": 1.4e-13}, "agreement": "Its first level, at 9.24 eV, is 3% above ωB97M-V's vertical ionisation energy. Its peak is 14% above that on Hartree–Fock's levels, and its rate at kT = 3 eV is 34% above theirs."}, "in_ωB97M-V": {"dipole_moment_D": 2.7, "mean_polarisability_Å³": 15.5}, "atoms_in_ωB97X-D3(BJ)_Å": "Ge 0.000 0.000 0.000; Cl -0.388 -1.101 -1.822; Cl -0.616 2.037 -0.262; C 0.017 -2.763 1.776; C -1.279 -2.045 1.416; C -2.353 -2.200 2.482; O -1.052 -0.631 1.263; H 0.441 -2.343 2.702; H 0.764 -2.663 0.971; H -0.166 -3.838 1.928; H -1.658 -2.441 0.457; H -1.995 -1.804 3.445; H -3.261 -1.648 2.195; H -2.614 -3.262 2.612", "run_times": ["ωB97X-D3(BJ) relaxations of a neutral species, with its vibrations, and its single points in four functionals and with spin–orbit coupling, and its ions at that structure, its Hartree–Fock orbitals and its dipole in small fields, in PySCF (14 atoms): 1,204 s on 8 vCPUs (AMD EPYC).", "ωB97X-D3(BJ) single points of a neutral and its cation, with the neutral's Hartree–Fock orbitals and G0W0 levels, in PySCF (14 atoms): 263 s on 8 vCPUs (Intel Xeon)."]}